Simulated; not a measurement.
{"formula": "FeSb2O4", "space_group": "Pbam", "property": "relaxed structure and ground state", "method": {"name": "RPBE", "program": "dft", "in_general": "The crystal is relaxed with density functional theory in a plane-wave PAW code, using RPBE, a GGA functional, with spin. DFT starts from a learned potential's guess (PET-MAD or PET-OMat) where that lies near the starting structure, and from the starting structure too where the guess goes far. A few collinear magnetic orders are tried wherever a moment survives, and the relaxation keeps the starting symmetry unless such an order lowers it. All this is at 0 K, for perfectly ordered crystals, without zero-point energy, spin–orbit coupling, a Hubbard U or long-range dispersion forces."}, "values": {"volume_Å3_per_atom": 17.09, "density_g_per_cm3": 5.04, "formation_energy_eV_per_atom": -1.06, "band_gap_eV": 0.44, "least_direct_gap_eV": 0.44, "magnetic_order": "antiferromagnetic", "net_spin_moment_μB_per_formula_unit": 0.0, "largest_atomic_spin_moment_μB": 3.38}, "structure": {"cell": {"a": 8.815, "b": 9.097, "c": 5.969}, "sites": [["Fe", "4e", 0, 0, 0.2237], ["Sb", "4g", 0.1608, 0.3242, 0], ["Sb", "4h", 0.1835, 0.6742, 0.5], ["O", "4g", 0.1444, 0.1075, 0], ["O", "4h", 0.0975, 0.1323, 0.5], ["O", "8i", 0.183, 0.8288, 0.2489]], "relaxed_in": "RPBE", "starting_structure": "a measured one from the Crystallography Open Database", "before_relaxation": {"space_group": "P4_2/mbc", "cell": {"a": 8.59, "c": 5.913}, "sites": [["Fe", "4d", 0, 0.5, 0.25], ["Sb", "8h", 0.1659, 0.1764, 0], ["O", "8g", 0.1794, 0.6794, 0.25], ["O", "8h", 0.1412, 0.3982, 0]]}}, "measured": ["Measured at an unlisted temperature, in space group P4_2/mbc: a = 8.590 Å and c = 5.913 Å (Tschermaks Mineralogische und Petrographische Mitteilungen 22, 236, 1975; COD 9009583). The relaxed volume is 9.7% larger. The relaxed crystal is less symmetric than the measured one: its cell's shape differs by strains of up to 2.6%, and its atoms are displaced by up to 0.16 Å."], "notes_on_the_results": {"notes": ["Relaxed FeSb₂O₄: space group Pbam, 28 atoms in the primitive cell, 17.09 Å³ per atom, 5.04 g/cm³", "The crystal began in space group P4_2/mbc with 28 atoms in the primitive cell, and lost some of that symmetry.", "Neighbours: Fe has 6 O (2 at 2.09, 2 at 2.22 and 2 at 2.25 Å) and 1 Fe at 2.67 Å [FeO₆ octahedron, angles 81 to 100°]. Sb1 has 3 O (1 at 1.98 and 2 at 2.03 Å) [SbO₃ trigonal pyramid]. Sb2 has 3 O (1 at 1.97 and 2 at 2.05 Å) [SbO₃ trigonal pyramid]. O1 has 1 Sb at 1.98 Å and 2 Fe at 2.09 Å. O2 has 1 Sb at 1.97 Å and 2 Fe at 2.22 Å. O3 has 2 Sb at 2.03 and 2.05 Å and 1 Fe at 2.25 Å. The shortest Fe–Sb distance is 3.53 Å and Sb–Sb 3.56 Å.", "Formation energy: −1.060 eV per atom, from ferromagnetic bcc Fe (space group Im-3m), rhombohedral Sb (space group R-3m) and O₂ molecules.", "Magnetism: antiferromagnetic, with no net moment. Spins are parallel out to 5.97 Å, and opposed in all of the Fe–Fe pairs at 6.33 Å and in all at 6.87 Å. The spins form alternating (010) layers, 4.5 Å apart. In the usual tetragonal axes of the undistorted crystal, they are (100) layers. The moments within atomic spheres, whose radii are about 0.4 of each atom's shortest bond and so grow with it, are Fe ±3.38, O2 ±0.06, O1 ±0.10 μB.", "This is the lowest state found from 11 collinear starts. On the structure to which parallel spins first relaxed, rougher runs with fewer k-points give the states these energies in meV per Fe, by the share of Fe–Fe pairs that are opposed: this order (none at 3.01 Å and all at 6.33 Å), −8.9; none at 3.01 Å and half at 6.33 Å, −3.9; parallel, 0; half at 3.01 Å and half at 6.33 Å, +12.1; all at 3.01 Å and none at 6.33 Å, +25. With each relaxed and with the full k-points, this state lies 11.6 meV per Fe below parallel spins. The list leaves out further states, from +28 up. In the list, the states at −8.9, −3.9, 0 and +12.1 are metals.", "Parallel spins gain 18.6 meV per Fe by a distortion that changes the crystal's symmetry, to which an opposed order led, and the comparison allows for that.", "Band gap (RPBE): 0.44 eV, direct, at the zone-boundary point k = (0.5, 0, 0.5). Here k is in the reciprocal axes of the conventional cell."]}, "run_times": {"this_calculation": ["The learned potential PET-OMat, first guess at the structure, which DFT may not use (28 atoms): 13 s on 4 vCPUs (AMD EPYC).", "RPBE single point, 10 runs (28 atoms): from 10 s (54 k-points, light settings) to 57 s (54 k-points, spin-polarised, light settings) on 4 vCPUs (AMD EPYC), summing to 4.2 min.", "RPBE single point, 18 runs (spin-polarised): from 18 s (56 atoms, 24 k-points, light settings) to 2.2 min (56 atoms, 100 k-points) on 16 vCPUs, summing to 15 min.", "RPBE relaxation, 4 runs (spin-polarised): from 33 s (28 atoms, 90 k-points, 8 steps) to 74 s (28 atoms, 72 k-points, 6 steps) on 16 vCPUs, summing to 4.2 min.", "RPBE single point with band energies, 2 runs (28 atoms, 90 k-points, spin-polarised): 22 s (bands at 21 k-points) and 47 s (bands at 121 k-points) on 16 vCPUs (AMD EPYC).", "Together these used 5.7 vCPU-hours."]}}